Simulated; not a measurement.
{"formula": "Li2EuSiS4", "space_group": "I-42m", "property": "orbital make-up of the electronic states", "method": {"name": "r²SCAN, with Löwdin's projections of the states", "program": "our DFT code", "known_error": "In our tests on 61 crystals, our DFT code and VASP agreed within 0.05 eV on a centre and 1 point on a share nine times in ten, but another choice of orbitals often changes a share by 10 to 60% of itself, and typically moves a centre by 0.1 eV, or by 0.3 for an early metal's d and 0.7 for a metal's p."}, "notes": ["Our DFT code projects the states on free atoms' orbitals, made orthogonal by Löwdin's method, and our own script averages over energy, so counts and shares are approximate.", "A shell's centre is the mean energy of the middle 80% of its filled states, over all its element's atoms, and its marks are the means around their 10% and 90% points. Its count includes its share of the bonds, so a formally empty shell has one too.", "Energies are from the valence-band top, and states are counted down to −12 eV, or −17 for Eu 5d, Si 3p and S 3p. A shell may have gaps between its marks, so its centre is a mean and needn't be a level. Weight in a distant band can pull a mark far out, and the centre too.", "The shares of the highest filled and the lowest empty state are means over any states that are degenerate with them. Those within 0.3 eV can differ, since a flatter band nearby can outweigh that state.", "The rest of the states lies in shells that aren't named, such as most elements' outer s, or in no orbital, as between the atoms. Most metals' empty p shells aren't projected on, so their neighbours' counts and shares take in part of that weight.", "The d shell of Eu is wide enough to take in part of the neighbours' states, so its weight in the filled states can be too high.", "These states are calculated without spin–orbit coupling, which would split Eu 4f.", "The remaining notes are on the crystal's structure and ground state.", "r²SCAN can make the volume of a compound of divalent Eu 5% too small.", "r²SCAN puts europium's filled 4f states too high, so the real gap may be much wider than r²SCAN's.", "r²SCAN can choose the wrong magnetic order, or give one to a crystal that really has none."], "caution": "The crystal's structure or ground state is in some doubt; see the notes after the results.", "values": {"filled_shells": {"Eu 5d": {"electrons_per_atom": 1.3, "centre_eV": null, "lower_mark_eV": null, "upper_mark_eV": -3.1}, "Eu 4f": {"electrons_per_atom": 7.0, "centre_eV": -0.05, "lower_mark_eV": -0.1, "upper_mark_eV": 0.0}, "Si 3p": {"electrons_per_atom": 2.2, "centre_eV": null, "lower_mark_eV": null, "upper_mark_eV": -5.0}, "S 3p": {"electrons_per_atom": 4.9, "centre_eV": -4.28, "lower_mark_eV": -6.8, "upper_mark_eV": -2.9}}, "shares_within_0.3_eV_of_the_valence_band_top_percent": {"Eu 4f": 99, "S 3p": 1}, "shares_within_0.3_eV_of_the_conduction_band_bottom_percent": {"Eu 5d": 49, "S 3p": 13, "Eu 4f": 3, "the rest": 34}, "shares_of_the_highest_filled_state_percent": {"Eu 4f": 97, "S 3p": 2, "Eu 5d": 1}, "shares_of_the_lowest_empty_state_percent": {"Eu 5d": 51, "S 3p": 11, "Eu 4f": 5, "the rest": 33}, "other_spins_edge_below_the_valence_band_top_eV": 2.17, "other_spins_edge_above_the_conduction_band_bottom_eV": 0.19, "top_and_bottom_have_opposite_spins": false}, "structure": {"cell": {"a": 6.477, "c": 7.636}, "sites": [["Li", "4d", 0, 0.5, 0.25], ["Eu", "2a", 0, 0, 0], ["Si", "2b", 0, 0, 0.5], ["S", "8i", 0.1914, 0.1914, 0.3416]], "relaxed_in": "r²SCAN", "starting_structure": "a calculated one, made by putting other elements into a structure from the Materials Project or the Crystallography Open Database and relaxing it with the learned potential PET-OMat"}, "ground_state": {"method": "r²SCAN", "program": "our DFT code", "energy_above_hull_meV_per_atom": 0, "magnetic_order": "ferromagnetic", "kind_of_order_is_decided_in_this_method": false}, "notes_on_the_results": {"notes": ["Part of Eu 5d lies far down, among the s bands, which pull its lower mark down to −14.6 eV, and can pull its centre too, which comes out at −6.10 eV, so neither is given as a value.", "Part of Si 3p lies far down, among the s bands, which pull its lower mark down to −14.3 eV, and can pull its centre too, which comes out at −8.69 eV, so neither is given as a value.", "The remaining notes are on the crystal's structure and ground state.", "The magnetic order is undecided, since the lowest states are too close to rank with confidence.", "The gap depends on the order: in r²SCAN and on the same k-points, another state, with opposed spins and no net moment, has a gap that is 0.10 eV wider."]}, "run_times": {"this_property": ["Our DFT code, r²SCAN single point with density of states (8 atoms, 7×7×7 k-mesh, 12×12×12 k-mesh for the density of states, spin-polarised): 19 s on 16 vCPUs (AMD EPYC)."]}}